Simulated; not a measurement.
{"film": "amorphous WO₃", "guest": "Ga", "charge": "+3", "method": "Plane-wave PAW DFT in our DFT code, at Γ, in fixed periodic cells with one added atom of the guest. Many starts were proposed by a learned potential, and r²SCAN found every structure here, with a cutoff of 330 eV, coarse grids and a held total spin. Energies are single points at those structures, with a free spin and the program's search for lower electronic states, in r²SCAN, r²SCAN+rVV10 and PBEsol at 570 eV, and in HSE06 and DD-PBE0 at 510 eV. (The cutoffs are smooth, and the program's warnings quote their upper ends, 10% higher.) Another method may prefer another site, spin or path than r²SCAN's. DD-PBE0 is PBE0 with 1/ε∞ of exact exchange, here 0.29. A full shell with a wide gap was tested for a magnetic state only in r²SCAN. There is no spin–orbit coupling, and no thermal or zero-point term. A cell's highest filled and lowest empty Kohn–Sham levels are given where they lie at the guest, shifted for its images, which can put them outside the gap.", "cells": "The film is modelled by 6 periodic cells, with no surface, which were chosen from 7 for a low energy and a wide gap. First the learned potential PET-MAD-S 1.6 quenched them from the melt at a median rate of about 70 K/ps, with springs to keep hot anions from pairing. r²SCAN, in an earlier build of our DFT code, then aged each by keeping whichever of over 100 local disturbances lowered it, and r²SCAN+rVV10 relaxed it to zero stress. The cells that are wide enough to use are open ones, with large voids and many terminal O. This record uses 2 of them.", "check_against_measurements": "This film and charge haven't been checked. In the method's main check, which it missed, singly charged ions' barriers in SiO₂ and As₂Se₃ were about a quarter too low. Six looser comparisons were from 56% too low to 31% too high, and four disputed or doubtful measurements were missed by factors of 2 to 9.", "known_errors": "Cells' barriers scatter by a median 21% of their mean. A missed chain leaves a barrier too high, and a missed site too low. Searched twice as hard from another seed, 11 barriers under 2.8 eV moved by a mean of 7% (37% at worst). Higher ones are usually too high: 11 moved by a mean of 12% (39% at worst), mostly downwards. The RPA, at r²SCAN's structures, differed from 113 full shells' barriers by a mean of 4%, and VASP's r²SCAN from 14 barriers by 1%. In cells four times as large, 9 barriers at charge +1 moved by a mean of 1.4%, and 3 other saddles weren't found again. Real films have rarer and deeper traps, and other defects, than a few small cells do.", "film_alone": {"atoms_in_a_cell": {"O": 81, "W": 27}, "density_g_per_cm3": 5.0, "gap_at_Γ_eV": {"r²SCAN": 2.71, "r²SCAN+rVV10": 2.71, "PBEsol": 2.35, "HSE06": 3.7, "DD-PBE0": 4.81}}, "definitions": "A cell's barrier is the highest top on the lowest chain of hops found that takes the guest from its lowest site to a site at least 10 Å away, and counts from the lowest site. The search, in r²SCAN, pulled the guest from the low sites in many directions, ran elastic bands between some of them, converged the saddles that mattered, and relaxed to both sides of each. The other methods were run only at the first site and r²SCAN's one or two highest tops, so they can miss their own highest. It's that atom's own barrier, with no field and no other defect. The charge is the whole cell's, and the barrier has no correction for its images. The film's strain energy is that of its atoms as they stand, with the guest taken away, over the untouched film. Its lasting change compares the last site with the first, each emptied and relaxed. Two of the film's atoms count as bonded up to 0.33 Å over their covalent radii's sum, unless both are Si, Ge, B or P and they share two or more N, O or C neighbours. A bond is listed as broken or made only if their distance also changes by over 0.5 Å, and a metal's contacts with metals, Si or Ge aren't listed.", "this_charge's_mean_energy_over_the_stablest_at_mid-gap_eV": {"r²SCAN": 0.0, "HSE06": 0.0}, "methods_spread_percent_of_r²SCAN's": 14, "methods_agree_on_the_cells'_order": true, "rates": {"about": "log₁₀ of the rate a second of such a move, from each method's mean barrier, with an assumed prefactor of 10¹³ a second, no field, and the film and the charge unchanged. An error of 0.2 eV is 1.5 powers of ten at 400 °C.", "100 °C": {"r²SCAN": -29.9, "r²SCAN+rVV10": -29.5, "PBEsol": -26.3, "HSE06": -31.6, "DD-PBE0": -32.4, "r²SCAN's_slowest_and_fastest_cells": [-32.9, -26.9]}, "400 °C": {"r²SCAN": -10.8, "r²SCAN+rVV10": -10.6, "PBEsol": -8.8, "HSE06": -11.7, "DD-PBE0": -12.2, "r²SCAN's_slowest_and_fastest_cells": [-12.4, -9.1]}}, "by_cell": {"cell 1": {"search": "14 paths that a learned potential proposed, 672 pulls and 25 bands met 534 sites and 65 converged saddles, in 48,860 force calls, of which the last 138 gained little or nothing. It had gone on from a lower site that was found after it first ended.", "r²SCAN": {"lowest_site": {"film's_bonds_changed": {"broken": {"W–O": 27}, "made": {"W–O": 25}}, "neighbours_Å": "O 1.81, O 1.82, O 1.83, O 1.86", "guest's_Bader_charge_e": 2.09, "cell's_moment_μB": 0, "film's_strain_energy_eV": 2.61, "atoms_within_3.6_Å_of_the_guest_xyz": "O 1.17 -1.27 0.56; O -1.42 -0.05 1.13; O -0.48 -0.20 -1.76; O 0.62 1.74 0.25; O -3.04 1.18 -0.79; W 0.40 3.21 1.25; W -1.71 -0.62 -3.01; W -2.69 -0.55 2.29; W 2.67 -2.06 1.21"}, "highest_top": {"distance_from_the_lowest_site_Å": 5.7, "film's_bonds_changed_since_then": {"broken": {"W–O": 6}, "made": {"W–O": 7}}, "neighbours_Å": "O 1.81, O 1.89, O 1.98, O 1.99, O 2.23, O 2.42", "guest's_Bader_charge_e": 2.03, "cell's_moment_μB": 0, "film's_strain_energy_eV": 3.96, "atoms_within_3.6_Å_of_the_guest_xyz": "O -1.48 -1.01 0.22; O 1.51 1.10 0.28; O 1.34 -1.30 0.66; O -0.48 1.51 -1.20; O 1.06 -0.48 -1.90; O -1.25 1.56 1.37; W 1.52 1.87 -1.68; W 2.39 0.09 1.74; W -2.36 -2.05 -0.96; W -2.11 1.41 -2.14; O -2.63 -0.33 -2.01; O -1.02 -2.57 -2.02; O -0.17 -0.89 3.45"}, "hops": [{"top_eV": 2.09, "neighbours_at_the_top_Å": "O 1.76, O 1.79, O 1.80", "next_site_eV": 1.6, "neighbours_there_Å": "O 1.81, O 1.81, O 1.84, O 1.93", "guest_moves_Å": 4.2, "film's_largest_move_Å": 3.2, "lesser_sites_passed": 3}, {"top_eV": 2.71, "neighbours_at_the_top_Å": "O 1.80, O 1.83, O 1.88, O 1.96", "next_site_eV": 0.57, "neighbours_there_Å": "O 1.80, O 1.81, O 1.86, O 1.86", "guest_moves_Å": 2.4, "film's_largest_move_Å": 2.0, "lesser_sites_passed": 5}, {"top_eV": 1.91, "neighbours_at_the_top_Å": "O 1.79, O 1.87, O 1.89, O 2.09, O 2.32", "next_site_eV": 1.04, "neighbours_there_Å": "O 1.76, O 1.87, O 1.87, O 1.94", "guest_moves_Å": 2.0, "film's_largest_move_Å": 3.0, "lesser_sites_passed": 3}, {"neighbours_at_the_top_Å": "O 1.81, O 1.89, O 1.98, O 1.99, O 2.23, O 2.42", "next_site_eV": 0.72, "neighbours_there_Å": "O 1.84, O 1.85, O 1.88, O 1.90, O 2.03", "guest_moves_Å": 3.9, "film's_largest_move_Å": 2.6, "lesser_sites_passed": 1}, {"top_eV": 2.29, "top_is": "a site with next to no barrier beside it", "neighbours_at_the_top_Å": "O 1.88, O 1.91, O 1.94, O 1.95, O 1.97", "next_site_eV": 1.17, "neighbours_there_Å": "O 1.84, O 1.85, O 1.89, O 1.91, O 2.00", "guest_moves_Å": 0.1, "film's_largest_move_Å": 2.8, "lesser_sites_passed": 1}, {"top_eV": 3.13, "neighbours_at_the_top_Å": "O 1.81, O 1.81, O 1.83, O 1.94", "next_site_eV": 2.13, "neighbours_there_Å": "O 1.82, O 1.84, O 1.86, O 1.87", "guest_moves_Å": 3.2, "film's_largest_move_Å": 2.3, "lesser_sites_passed": 2}], "film's_bonds_changed_at_the_end": {"broken": {"W–O": 9}, "made": {"W–O": 8}}, "lasting_change_in_the_film_eV": 0.99}}, "cell 2": {"search": "8 paths that a learned potential proposed, 505 pulls and 11 bands met 356 sites and 65 converged saddles, in 35,131 force calls, of which the last 10,313 gained little or nothing.", "r²SCAN": {"lowest_site": {"film's_bonds_changed": {"broken": {"W–O": 11}, "made": {"W–O": 7}}, "neighbours_Å": "O 1.82, O 1.83, O 1.84, O 1.85", "guest's_Bader_charge_e": 2.08, "cell's_moment_μB": 0, "film's_strain_energy_eV": 3.98, "atoms_within_3.6_Å_of_the_guest_xyz": "O -1.77 -0.39 0.13; O 0.23 1.64 0.78; O 0.75 0.10 -1.68; O 0.73 -1.55 0.71; O -1.46 -2.58 1.70; W 0.28 -3.02 1.65; W -2.98 -1.54 0.83; O 1.43 0.01 3.17; W 1.26 3.12 0.90; W 2.08 0.15 -2.89"}, "highest_top": {"distance_from_the_lowest_site_Å": 0.7, "film's_bonds_changed_since_then": {"broken": {"W–O": 2}, "made": {"W–O": 2}}, "neighbours_Å": "O 1.77, O 1.78, O 1.80", "guest's_Bader_charge_e": 2.02, "cell's_moment_μB": 0, "film's_strain_energy_eV": 5.89, "atoms_within_3.6_Å_of_the_guest_xyz": "O 0.62 1.66 -0.02; O -1.66 -0.53 -0.40; O 0.84 -1.59 0.10; O 1.64 0.07 2.39; O -1.33 -2.74 0.95; W 0.48 -3.16 1.00; W -2.84 -1.88 0.07; O -0.75 -0.65 3.40"}, "hops": [{"top_eV": 2.96, "top_is": "the highest point of a pull or a band, as no saddle converged", "neighbours_at_the_top_Å": "O 1.77, O 1.78, O 1.80", "next_site_eV": 1.32, "neighbours_there_Å": "O 1.84, O 1.86, O 1.86, O 1.86", "guest_moves_Å": 2.0, "film's_largest_move_Å": 3.1, "lesser_sites_passed": 3}, {"top_eV": 2.55, "neighbours_at_the_top_Å": "O 1.79, O 1.84, O 1.84", "next_site_eV": 0.64, "neighbours_there_Å": "O 1.81, O 1.84, O 1.86, O 1.86", "guest_moves_Å": 3.4, "film's_largest_move_Å": 2.4, "lesser_sites_passed": 1}, {"top_eV": 1.43, "neighbours_at_the_top_Å": "O 1.74, O 1.77, O 1.78", "next_site_eV": 0.57, "neighbours_there_Å": "O 1.81, O 1.84, O 1.87, O 1.88", "guest_moves_Å": 2.0, "film's_largest_move_Å": 1.3, "lesser_sites_passed": 2}, {"top_eV": 2.6, "neighbours_at_the_top_Å": "O 1.90, O 1.97, O 1.98, O 1.98, O 2.04, O 2.42", "next_site_eV": 1.25, "neighbours_there_Å": "O 1.78, O 1.82, O 1.84, O 1.95", "guest_moves_Å": 4.6, "film's_largest_move_Å": 3.3, "lesser_sites_passed": 8}, {"top_eV": 2.33, "neighbours_at_the_top_Å": "O 1.73, O 1.79, O 1.90, O 2.27", "next_site_eV": 1.23, "neighbours_there_Å": "O 1.83, O 1.84, O 1.84, O 1.90", "guest_moves_Å": 3.2, "film's_largest_move_Å": 2.1, "lesser_sites_passed": 3}, {"top_eV": 2.61, "neighbours_at_the_top_Å": "O 1.73, O 1.81, O 1.82", "next_site_eV": 2.52, "neighbours_there_Å": "O 1.72, O 1.74, O 1.95", "guest_moves_Å": 2.2, "film's_largest_move_Å": 2.9}], "film's_bonds_changed_at_the_end": {"broken": {"W–O": 7}, "made": {"W–O": 8}}, "lasting_change_in_the_film_eV": -0.21}}}, "doubts": ["Some of these results are doubtful; see the notes after them."], "notes_on_the_results": {"doubts": ["In cell 1 the guest leaves the film damaged, so a lower way probably exists, which may be a collective one.", "The search in cell 1 was still finding lower chains or sites near its end.", "The highest top in cell 2 is the highest point of a pull or a band, as no saddle converged, so it's rough, and more often too high than too low.", "In the single step over the highest top in cell 2, one of the film's atoms moves 2.8 Å, and the guest only 0.3 Å. That may be what frees the guest, or a lower chain may avoid it."]}, "run_times": ["further relaxations at one charge, in r²SCAN at the searches' cutoff, in our DFT code, 2 runs (109 atoms): 9,192 to 10,180 s each on 8 vCPUs (Intel Xeon).", "a stretch of the search for hops, in r²SCAN at the searches' cutoff, in our DFT code, 6 runs (109 atoms): 934 to 8,417 s each on 16 vCPUs (AMD EPYC 9755, Intel Xeon, Intel Xeon 6975P-C, Intel Xeon Platinum 8488C).", "searches for saddles and their ends with a learned potential, and not DFT, 6 runs (109 atoms): 345 to 857 s each on one shared H100.", "saddles from proposed paths, in r²SCAN at the searches' cutoff, in our DFT code, 2 runs (109 atoms): 4,773 to 9,462 s each on 8 vCPUs (AMD EPYC 9755).", "relaxations of the film with the guest taken out, in r²SCAN at the searches' cutoff, in our DFT code, 3 runs (108 atoms): 532 to 864 s each on 4 vCPUs (AMD EPYC, AMD EPYC 9755).", "single points in r²SCAN, with the search for lower states, in our DFT code, 9 runs (108 to 109 atoms): 348 to 903 s each on 8 vCPUs (AMD EPYC 9755, Intel Xeon 6975P-C).", "a stretch of the search for hops, in r²SCAN at the searches' cutoff, in our DFT code, 5 runs (109 atoms): 412 to 3,288 s each on one H100.", "saddles from proposed paths, in r²SCAN at the searches' cutoff, in our DFT code (109 atoms): 128 s on one H100.", "single points in r²SCAN, then r²SCAN+rVV10, then PBEsol, with the search for lower states, in our DFT code, 4 runs (109 atoms): 182 to 283 s each on 8 vCPUs (AMD EPYC 9755).", "single points in HSE06, then DD-PBE0, with the search for lower states, in our DFT code, 4 runs (109 atoms): 21 to 23 s each on one H100."]}